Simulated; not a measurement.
{"formula": "SrY2O4", "space_group": "Cmcm", "property": "point defect", "of": {"defect": "Mg on Y's site"}, "method": {"name": "HSE06 supercell at one k-point, with the atoms held where r²SCAN left them after a search in PBEsol, and corrected for its size", "program": "VASP 6.6.1, with our DFT code for the band gap and the permittivities, and pydefect 0.10.1 for the correction", "known_error": "Only two deep acceptors' levels were checked, which were 0.06 and 0.13 eV deeper than measured; it binds localised holes less deeply than our study in r²SCAN, by up to 2 eV in the widest gaps."}, "notes": ["Charges from +1 to −1 were calculated, in a supercell of 70 atoms whose images lie 10.1 Å apart. There, at one mean-value k-point, away from Γ, VASP relaxed ten defect structures with PBEsol, and then, with r²SCAN, the best at each charge that the defect held. A relaxation stops, often at its first step in the second functional, once it is predicted to gain under 4 meV more in the first or 8 meV in the second, and that gain is counted. One that runs out of steps may have up to 50 meV left. The size correction (after Kumagai and Oba) uses a static permittivity of 16.2 to 19.2 by axis.", "This Mg has no valence electron left to give once the defect's charge is −1, so at +1 the further holes are on the host's atoms. Only the nearest neighbours are listed, so longer bonds may be left out.", "The remaining notes are on the crystal's structure and ground state.", "The gap in r²SCAN is typically 20 to 30% too narrow, by our tests."], "caution": "Some of these results are doubtful; see the notes after them.", "values": {"host_band_gap_eV": 4.7, "stable_charges": [1, 0, -1], "transition_levels": [{"charges": "+1/0", "above_valence_band_eV": 0.8, "below_conduction_band_eV": 3.9}, {"charges": "0/-1", "above_valence_band_eV": 0.91, "below_conduction_band_eV": 3.79}]}, "structure": {"cell": {"a": 3.363, "b": 11.15, "c": 11.096}, "sites": [["Sr", "4c", 0, 0.1128, 0.25], ["Y", "8f", 0, 0.3669, 0.0727], ["O", "4a", 0, 0, 0], ["O", "4c", 0, 0.4545, 0.25], ["O", "8f", 0, 0.2645, 0.6087]], "relaxed_in": "r²SCAN", "starting_structure": "a calculated one from the Alexandria database"}, "ground_state": {"method": "r²SCAN", "program": "our DFT code", "energy_above_hull_meV_per_atom": 32, "magnetic_order": "none"}, "notes_on_the_results": {"notes": ["VASP then ran HSE06 on four of the defect's structures and on the perfect cell, with the atoms held. Those are the states that were stable in r²SCAN or might become so, and the hybrid hasn't tested any other charge. The valence-band top is the perfect cell's highest level, moved by r²SCAN's step from its k-point to the true top, and the gap of 4.7 eV is HSE06's by our DFT code.", "As the Fermi level rises through the gap, the defect's charge goes from +1 to 0, then −1. (+1/0) lies 0.80 eV above the valence-band top and 3.90 eV below the conduction-band bottom. (0/−1) lies 0.91 eV above the valence-band top and 3.79 eV below the conduction-band bottom.", "Counting from the valence-band top, the study from r²SCAN's energies, in the same gap, has (+1/0) unsettled at 0.20 eV; (0/−1) at 1.35 eV. That study's energy at a charge of 0 isn't plain r²SCAN's, whose self-interaction tends to spread a carrier. The trapped hole's energy is taken from its orbital, as calculated in the same structure without that carrier.", "At a charge of −1, it has 5 O at 2.09 to 2.56 Å, where Y had 6 O at 2.20 to 2.38 Å (of which 1 O is now 2.60 Å away). At a charge of 0, with one unpaired electron and 84% of the atoms' spin on one O, it has 6 O at 2.06 to 2.52 Å, where Y had 6 O at 2.20 to 2.38 Å. At a charge of +1, it has 5 O at 2.01 to 2.13 Å, where Y had 6 O at 2.20 to 2.38 Å (of which 1 O is now 2.67 Å away), and lies 0.4 Å off the site, and one O atom has moved 1.1 Å off its site, and two O have formed a bond of 1.53 Å.", "At a charge of +1, HSE06 leaves a force of 0.7 eV/Å, net of any in the perfect cell, on an atom, so that state might gain up to some tenths of an eV by relaxing. With self-interaction taken out, the study in r²SCAN traps a hole 1.35 eV from the valence-band top, at a charge of 0. Methods can differ by half an eV or more on such a carrier, even on one structure.", "The charge 0 is stable by only 0.05 eV, which is within this method's error, so it may not be stable at all. In the study in r²SCAN, the last hole at a charge of +1 is bound hardly more deeply, if at all, than one that traps itself in the perfect crystal, which gains 0.62 eV with its self-interaction avoided. So it may belong or pass to the host, and that charge may not be stable. HSE06 often makes so wide a gap too narrow, by a few tenths of an eV or, in the widest, by over 2 eV, so levels may lie further from one edge or both than is given, and one just inside the true gap may be missed.", "The remaining notes are on the crystal's structure and ground state.", "The crystal lies 32 meV per atom above another structure of this formula, a measured one (COD 2002282) in space group Pnma."]}, "run_times": {"this_property": ["Our DFT code, r²SCAN single point (14 atoms, 48 k-points): 9 s on 4 vCPUs (AMD EPYC).", "Our DFT code, HSE06 single point with band energies (14 atoms, 24 k-points, bands at 1 k-point): 30 s on 16 vCPUs (AMD EPYC).", "Our DFT code, r²SCAN single point with band energies (14 atoms, 96 k-points, bands at 4 k-points): 13 s on 4 vCPUs (AMD EPYC).", "Our DFT code, r²SCAN DFPT Γ-point phonons, permittivity and Born charges with their ground state (14 atoms, 48 k-points, further k-points of its own for the field's response): 28 s on 16 vCPUs (AMD EPYC).", "pydefect, finite-size charge corrections, 20 runs: 2 to 4 s each on 4 vCPUs, summing to 51 s.", "Its runs, timed or not, include those on the perfect crystal, and the semilocal search for the defect's structures."]}}